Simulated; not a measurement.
{"formula": "SiC", "space_group": "P3m1", "property": "surface energy and band edges", "of": {"face": "(1 0 -1 1)", "terminations": ["Si, with C (out of SiC) at 0.14 Å, SiC (out of Si3C3) at 0.77 Å, Si (out of SiC) at 1.08 Å, C at 1.22 Å, Si at 1.39 Å, C at 1.53 Å, half a plane of Si2C2 at 1.78 Å and Si3C3 at 2.22 Å beneath it as cut", "half a plane of Si2C2, with C (out of SiC) at 0.63 Å, Si at 0.77 Å, Si2C2 (out of Si3C3) at 1.04 Å, C at 1.32 Å, SiC at 1.46 Å, Si (out of SiC) at 1.59 Å and Si3C3 at 2.15 Å beneath it as cut"]}, "method": {"name": "r²SCAN on a slab, with HSE06 for the band edges that are marked so", "program": "dft", "known_error": "We haven't tested such a face's values against measurement."}, "notes": ["The surface stress is rough: in our test on one face of a metal, it went from 0.8 to 1.9 N/m with the mesh and the thickness.", "The cut isn't flat, but goes round some atoms.", "The cut breaks 13.8 Si–C (1.88 to 1.89 Å) bonds per nm², for the two new faces together.", "The slab's two sides differ, so its energy and stress are their means, and any pair of numbers is in the order of the terminations.", "The slab is bare and stoichiometric. A learned potential (PET-OMat) chose its cut and starting positions, from which r²SCAN relaxed it, with its middle held. A reconstruction may have been missed.", "The remaining notes are on the crystal's structure and ground state.", "The gap in r²SCAN is typically 20 to 30% too narrow, by our tests."], "caution": "Some of these results are doubtful; see the notes after them.", "values": {"mean_surface_energy_J_per_m2": 3.83, "ionisation_energy_eV": null, "electron_affinity_eV": null, "mean_tensile_surface_stress_averaged_over_directions_N_per_m": -1.0, "outer_atoms_move_out_from_slab_middle_A": [{"Si": -0.2}, {"Si": -0.18, "C": -0.14}]}, "measured": ["Measured on SiC (phase not stated): mean surface energy 2.8 J/m² (ceramic).", "Measured on SiC (hexagonal, P63mc): mean surface energy 3 J/m²."], "structure": {"cell": {"a": 3.079, "c": 35.243}, "sites": [["Si", "1a", 0, 0, 0], ["Si", "1a", 0, 0, 0.143], ["Si", "1a", 0, 0, 0.3572], ["Si", "1a", 0, 0, 0.5714], ["Si", "1a", 0, 0, 0.7143], ["Si", "1b", "1/3", "2/3", 0.0715], ["Si", "1b", "1/3", "2/3", 0.2857], ["Si", "1b", "1/3", "2/3", 0.4286], ["Si", "1b", "1/3", "2/3", 0.6429], ["Si", "1b", "1/3", "2/3", 0.8572], ["Si", "1c", "2/3", "1/3", 0.2143], ["Si", "1c", "2/3", "1/3", 0.5], ["Si", "1c", "2/3", "1/3", 0.7857], ["Si", "1c", "2/3", "1/3", 0.9286], ["C", "1a", 0, 0, 0.0536], ["C", "1a", 0, 0, 0.1965], ["C", "1a", 0, 0, 0.4109], ["C", "1a", 0, 0, 0.6249], ["C", "1a", 0, 0, 0.7679], ["C", "1b", "1/3", "2/3", 0.1252], ["C", "1b", "1/3", "2/3", 0.3392], ["C", "1b", "1/3", "2/3", 0.4822], ["C", "1b", "1/3", "2/3", 0.6966], ["C", "1b", "1/3", "2/3", 0.9109], ["C", "1c", "2/3", "1/3", 0.2679], ["C", "1c", "2/3", "1/3", 0.5536], ["C", "1c", "2/3", "1/3", 0.8392], ["C", "1c", "2/3", "1/3", 0.9822]], "relaxed_in": "r²SCAN", "starting_structure": "a measured one from the Crystallography Open Database", "slab": {"atoms": 168, "thickness_A": 16.0, "surface_cell": {"a": 3.08, "b": 35.38, "gamma": 87.5}}}, "ground_state": {"method": "r²SCAN", "program": "dft", "energy_above_hull_meV_per_atom": 0, "magnetic_order": "none"}, "notes_on_the_results": {"notes": ["Once relaxed, the slab seems to have an electric field inside, which tilts its levels from one face to the other. So its levels are unreliable, and aren't given as values.", "The slab has no gap, because its faces have states of their own or charge passes between them. Moments or a larger reconstruction could open a gap and lower the energy.", "Another cut of this face gives 3.98 J/m², as the mean of its two sides."]}, "run_times": {"this_property": ["The learned potential PET-OMat, first guess at the structure, which DFT may not use (28 atoms): 10 s on 4 vCPUs (Intel Xeon).", "The learned potential PET-OMat, screening and relaxations of candidate slabs, 5 runs: from 57 s (at most 128 atoms, 1 face) to 4.8 min (at most 200 atoms, 6 faces) on 16 vCPUs, summing to 14 min.", "r²SCAN relaxation in a fixed cell, 3 runs (cell with vacuum): from 95 s (196 atoms, 4 k-points, 5 steps) to 4.3 min (308 atoms, 5 k-points, 4 steps) on 16 vCPUs (AMD EPYC), summing to 7.8 min.", "r²SCAN relaxation in a fixed cell (112 atoms, 24 k-points, cell with vacuum, 6 steps): 11 s on one H100 GPU.", "r²SCAN single point, 6 runs (cell with vacuum): from 16 s (56 atoms, 49 k-points) to 6.6 min (168 atoms, 36 k-points) on 16 vCPUs (AMD EPYC), summing to 18 min.", "r²SCAN single point, 5 runs: from 12 s (28 atoms, 49 k-points) to 5.8 min (28 atoms, 900 k-points) on 4 vCPUs (Intel Xeon), summing to 11 min.", "r²SCAN single point (28 atoms, 648 k-points): 3 s on one H100 GPU.", "r²SCAN single point with band energies (308 atoms, 6 k-points, bands at 14 k-points, cell with vacuum): 10 min on 16 vCPUs (AMD EPYC).", "r²SCAN single point with band energies (28 atoms, 49 k-points, bands at 1 k-point): 7 s on 4 vCPUs (Intel Xeon 6975P-C).", "HSE06 single point with band energies (28 atoms, 64 k-points, bands at 1 k-point): 41 s on 16 vCPUs (AMD EPYC).", "r²SCAN single point with band energies (28 atoms, 64 k-points, bands at 1 k-point): 15 s on 4 vCPUs (Intel Xeon).", "r²SCAN single point, 16 runs: from 8 s (56 atoms, 49 k-points, cell with vacuum) to 14 min (168 atoms, 36 k-points, cell with vacuum) on 16 vCPUs, summing to 59 min.", "r²SCAN single point (28 atoms, 70 k-points): 14 s on 4 vCPUs (AMD EPYC).", "HSE06 single point, 4 runs (cell with vacuum): from 4.3 min to 17 min (both of those: 112 atoms, 7 k-points) on 16 vCPUs, summing to 45 min.", "r²SCAN relaxation in a fixed cell, 7 runs (cell with vacuum): from 3.1 min (112 atoms, 6 k-points, 9 steps) to 9.7 min (112 atoms, 24 k-points, 6 steps) on 16 vCPUs, summing to 34 min.", "Together these used 51 vCPU-hours and 14 s of an H100.", "These runs were for 6 cuts of its faces together."]}}